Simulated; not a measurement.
{"formula": "Ga5P3Te3", "space_group": "Pmm2", "property": "Bader charges", "method": {"name": "r²SCAN+rVV10, with Bader's analysis of the density", "program": "our DFT code", "known_error": "In our tests on over 100 crystals, our DFT code's and VASP's mean charges of an element differed by 0.01 e in the median, and by about 0.3 e at most, in perchlorates, where our DFT code's match a calculation with all the electrons."}, "notes": ["Sites are numbered by element in the order of the structure's list, and are given only where an element's atoms differ by 0.05 e or more.", "A Bader charge is not an oxidation state: in a salt it's usually smaller, and in an alloy it also counts how the atoms share the space.", "Our own script averages the atoms' charges, and gives any maximum of the density on a bond between two like atoms of a non-metal or metalloid to those atoms.", "Electrons between the atoms, as in an electride, count as an atom's unless the density has a maximum there.", "The values leave out spin–orbit coupling."], "caution": "The crystal's structure or ground state is in some doubt; see the notes after the results.", "values": {"mean_charges_e": {"Ga": 0.81, "P": -0.89, "Te": -0.46}, "charges_of_unlike_sites_e": {"Ga1": 0.91, "Ga2": 0.72, "Ga3": 0.84}, "mean_basin_volumes_Å3": {"Ga": 16.1, "P": 26.6, "Te": 36.4}}, "structure": {"cell": {"a": 3.973, "b": 12.002, "c": 5.649}, "sites": [["Ga", "1a", 0, 0, 0], ["Ga", "2g", 0, 0.324, 0.0392], ["Ga", "2h", 0.5, 0.1524, 0.4984], ["P", "1c", 0.5, 0, 0.7608], ["P", "2g", 0, 0.1561, 0.2604], ["Te", "1b", 0, 0.5, 0.2984], ["Te", "2h", 0.5, 0.3396, 0.7377]], "relaxed_in": "r²SCAN+rVV10", "starting_structure": "a calculated one, made by putting other elements into a structure from the Materials Project or the Crystallography Open Database and relaxing it with the learned potential PET-OMat"}, "ground_state": {"method": "r²SCAN+rVV10", "program": "our DFT code", "energy_above_hull_meV_per_atom": 39, "magnetic_order": "none"}, "notes_on_the_results": {"notes": ["The remaining notes are on the crystal's structure and ground state.", "The ground state's bands, in r²SCAN+rVV10, touch or overlap only slightly, and that functional can close a real gap."]}, "run_times": {"this_property": ["Our DFT code, r²SCAN+rVV10 single point with Bader charges (11 atoms, 324 k-points): 22 s on 16 vCPUs (AMD EPYC)."]}}